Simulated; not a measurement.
{"formula": "Li(O2)4", "space_group": "R-3m", "property": "orbital make-up of the electronic states", "method": {"name": "r²SCAN, with Löwdin's projections of the states", "program": "our DFT code", "known_error": "In our tests on 61 crystals, our DFT code and VASP agreed within 0.05 eV on a centre and 1 point on a share nine times in ten, but another choice of orbitals often changes a share by 10 to 60% of itself, and typically moves a centre by 0.1 eV, or by 0.3 for an early metal's d and 0.7 for a metal's p."}, "notes": ["Our DFT code projects the states on free atoms' orbitals, made orthogonal by Löwdin's method, and our own script averages over energy, so counts and shares are approximate.", "A shell's centre is the mean energy of the middle 80% of its filled states, over all its element's atoms, and its marks are the means around their 10% and 90% points. Its count includes its share of the bonds, so a formally empty shell has one too.", "What a shell has below the lowest energy that is counted, as in the 2s bands of N, O and F, is left out, so its count can be short.", "Energies are from the Fermi level, and states are counted down to −12 eV. A shell may have gaps between its marks, so its centre is a mean and needn't be a level. Weight in a distant band can pull a mark far out, and the centre too.", "Densities of states are of both spins, and are converged to about 5%, except beside narrow peaks and in dips. Those at the Fermi level are averaged over about 0.1 eV, so beside a steep edge they take in its tail.", "The rest of the states lies in shells that aren't named, such as most elements' outer s, or in no orbital, as between the atoms. Most metals' empty p shells aren't projected on, so their neighbours' counts and shares take in part of that weight.", "The remaining notes are on the crystal's structure and ground state.", "r²SCAN can give a metal moments that are too large, or that the real one lacks, and can choose the wrong order."], "caution": "The crystal's structure or ground state is in some doubt; see the notes after the results.", "structure": {"cell": {"a": 5.764, "c": 11.387}, "sites": [["Li", "3a", 0, 0, 0], ["O", "6c", 0, 0, 0.4472], ["O", "18h", 0.1661, 0.8339, 0.7789]], "relaxed_in": "r²SCAN", "starting_structure": "a calculated one from the Alexandria database"}, "values": {"filled_shells": {"O 2p": {"electrons_per_atom": 3.9, "centre_eV": -6.23, "lower_mark_eV": -9.2, "upper_mark_eV": -1.7}}, "states_at_the_fermi_level_per_eV_per_atom": 0.03, "mean_states_per_eV_per_atom_in_ranges_from_the_fermi_level": {"−1.5 to 0 eV": 0.17, "−0.3 to 0 eV": 0.11, "0 to 0.3 eV": 0.16, "0 to 1.5 eV": 0.5}, "shares_at_the_fermi_level_percent": {"O 2p": 97, "the rest": 3}, "states_at_the_fermi_level_per_eV_per_atom_of_its_element": {"O 2p": 0.033}}, "ground_state": {"method": "r²SCAN", "program": "our DFT code", "energy_above_hull_meV_per_atom": 56, "magnetic_order": "ferrimagnetic", "kind_of_order_is_decided_in_this_method": false}, "notes_on_the_results": {"notes": ["Within 1.5 eV of the Fermi level the density of states, per eV and atom and averaged over about 0.1 eV, is highest (1.22) at +1.10 eV. It stays above half of that from +0.98 to +1.28 eV. Unaveraged, it is under 0.002, as in a gap or a very light band, from about −1.18 to −0.83 eV.", "The remaining notes are on the crystal's structure and ground state.", "The crystal's relaxation began in space group P1 with 9 atoms in the primitive cell, and ended within 0.03 Å of the higher symmetry of space group R-3m.", "The magnetic order is undecided, since the lowest states are too close to rank with confidence.", "The crystal's O₂ or O₃ groups have unpaired electrons, which r²SCAN spreads into a band. The superoxides of K, Rb and Cs are really insulators (Kováčik et al., 2012, arXiv:1206.1423), and this crystal may well be one too."]}, "run_times": {"this_property": ["Our DFT code, r²SCAN single point with density of states (9 atoms, 7×7×7 k-mesh, 14×14×14 k-mesh for the density of states, spin-polarised): 1.7 min on 16 vCPUs (AMD EPYC)."]}}